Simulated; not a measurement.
{"formula": "Na2(NH3)H2", "space_group": "Cm", "property": "spin–orbit splittings at the band edges", "method": {"name": "r²SCAN with spin–orbit coupling", "program": "dft", "known_error": "In our tests on 11 semiconductors with no atom heavier than tellurium, r²SCAN's split-off energies were typically 5% under the measured ones (in Carrier and Wei, arXiv:cond-mat/0403409), while its gaps are usually too narrow, and its spin splittings have had only one test against measurement (Sakano et al., arXiv:1205.3005)."}, "notes": ["The bands, and so the gap, were made self-consistent with spin–orbit coupling, with no atom moved.", "Coordinates of k are in the reciprocal axes of the conventional cell.", "The remaining notes are on the crystal's structure and ground state.", "The gap in r²SCAN+rVV10 is typically 20 to 30% too narrow, by our tests."], "structure": {"cell": {"a": 11.152, "b": 3.788, "c": 4.486, "beta": 91.47}, "sites": [["Na", "2a", 0, 0, 0], ["Na", "2a", 0.3768, 0, 0.4882], ["N", "2a", 0.6589, 0, 0.8814], ["H", "2a", 0.3507, 0, 0.9897], ["H", "2a", 0.6323, 0, 0.6624], ["H", "2a", 0.982, 0, 0.4942], ["H", "4b", 0.2169, 0.2907, 0.9122]], "relaxed_in": "r²SCAN+rVV10", "starting_structure": "a calculated one from the Alexandria database"}, "values": {"r²SCAN_gap_without_the_coupling_eV": 3.62, "r²SCAN_gap_with_the_coupling_eV": 3.62, "valence_top_at": "Γ", "conduction_bottom_at": "near k = (0.92, 0, −0.25)", "valence_spin_splitting_meV": 0, "valence_spin_splitting_coefficient_α_eV_Å": "under 0.05", "conduction_spin_splitting_meV": 1}, "ground_state": {"method": "r²SCAN+rVV10", "program": "dft", "energy_above_hull_meV_per_atom": 60, "magnetic_order": "none"}, "notes_on_the_results": {"notes": ["Without the coupling, neither edge is a threefold level that lies clear of the other bands, so no split-off energy is given.", "Spins at the valence edge: the band's two branches lie within 1 meV of each other. Near Γ they have no splitting that is linear in k, or one with a coefficient under 0.05 eV Å.", "Spins at the conduction edge: the band's two branches lie 1.1 meV apart. The edge is a valley away from the k-points at which time reversal makes them meet, so it has no linear coefficient.", "The remaining notes are on the crystal's structure and ground state.", "The crystal's relaxation began in space group P1 with 8 atoms in the primitive cell, and ended within 0.03 Å of the higher symmetry of space group Cm."]}, "run_times": {"this_property": ["r²SCAN single point (8 atoms, 96 k-points): 12 s on 4 vCPUs (Intel Xeon).", "r²SCAN single point (8 atoms, 450 k-points): 7 s on 16 vCPUs (Intel Xeon).", "r²SCAN single point with band energies (8 atoms, 96 k-points, bands at 320 k-points): 7 s on 16 vCPUs (Intel Xeon).", "r²SCAN single point with band energies, 2 runs (8 atoms, 96 k-points): 8 s (bands at 30 k-points) and 14 s (bands at 52 k-points) on 4 vCPUs (Intel Xeon).", "r²SCAN+SOC single point with band energies (8 atoms, 96 k-points, with a search for the band edges over many further k-points): 8 s on 16 vCPUs (Intel Xeon).", "Together these used 8.1 vCPU-minutes."]}}